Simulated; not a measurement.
{"property": "hyperfine couplings of a paramagnetic defect, as ESR and ENDOR would see them", "host": "α-Al₂O₃", "formula": "Al2O3", "defect": "Hf on a site of Al next to an interstitial H", "symbol": "Hf_Al–H_i", "charge": 1, "spin_S": "1/2", "method": "Every coupling is calculated by DFT, and not measured, in the plane-wave PAW program VASP 6.6.1 (a patched build), with the tensors as in Szász, Hornos, Marsman and Gali (Phys. Rev. B 88, 075202). Each is under its method's name: the screened hybrid HSE06; DD-PBE0, an unscreened hybrid with a share of 1/ε∞ = 0.322 of exact exchange (with ε∞ from r²SCAN in our DFT code); the meta-GGA r²SCAN; or the GGA PBEsol. With less exact exchange a trapped carrier tends to spread further. The cell has 190 sites, on r²SCAN's lattice from our DFT code, with the Γ point alone, a cutoff of 400 eV and the PAW files Al_GW, H, Hf_sv and O. The starting structure and the spin came from an earlier search over sites, shapes and spins, in r²SCAN and HSE06 in our DFT code. HSE06 relaxed it at that spin, aiming at forces under 0.05 eV/Å. Each method was then made self-consistent at that one structure and spin, from HSE06's orbitals. The contact term includes VASP's perturbative term for the core's polarisation at O, which VASP finds with a GGA's potential in every method. It leaves out the frozen core's polarisation at Al and Hf. No quadrupole coupling is given for Hf, as the field gradient there depends too much on the PAW file or on spin–orbit coupling. The calculation is scalar-relativistic, with no spin–orbit coupling, and so has no g shift and no orbital term. It has no vibrations either. Nuclear spins, moments and abundances are from EasySpin's table, after Stone (IAEA INDC(NDS)-0658 and 0650).", "lab_check": "For nuclei other than transition-metal guests' own, the method passed its check against 73 measured couplings of 45 centres: HSE06's median error in a coupling's size was 7%, with 65 within 30%. DD-PBE0's was 7%, r²SCAN's 10% and PBEsol's 19%. HSE06's median error in 16 measured quadrupole couplings' sizes was 8%, and 58 of 71 centres had the point group of their source's model. Signs weren't checked, and many of the measured values were read from abstracts or from others' tables. Another 8 measured centres have no finished calculation.", "known_error": "In tests in HSE06 on a few centres, the largest coupling of the atom with the most spin changed by up to 7% in a cell twice as large (5 centres, in SiC, AlN, Si₃N₄ and HfO₂), by up to 3% with a higher cutoff and finer grids (9 centres), and by under 1% when relaxed further (10). In the first two of those tests, weaker couplings changed by up to 11% and 6%. All of those were at the Γ point. For five more centres in smaller cells of InGaZnO₄, In₂O₃ and ZnO, three of them at a mean-value point, the higher cutoff and finer grids changed none by over 4%. In narrower gaps the spin reaches further, and the errors are larger: for Se⁺ in Si, in PBEsol, 512 sites on a mesh changed the nearest Si's coupling by about 20%, and a weaker one by over a factor of two. Each PAW file was tested on a few small radicals or free ions, against all-electron X2C in PySCF in the same functional, with the coupling's operator by our own code. Each isotope below has VASP's error in a for the worst test with s-like spin, and for the worst with pure p or d spin, whose a comes from polarisation alone, where there was such a test. Those errors are percentages of the all-electron HSE06 value, and a positive one lies on the side away from zero. With p or d spin, much of r²SCAN's and PBEsol's difference from HSE06 in a is this error in the core's treatment, so b and the atoms' spins compare the functionals more fairly. The field gradients weren't tested in that way. Quadrupole couplings of B, Zn, Ga, Ge and In may be somewhat off. Searching 61 defects again, with three times the random moves, found a lower state at 7 of their 183 stable charges (4%).", "definitions": "Couplings are for H = S·A·I, with the state's whole spin S, and include the sign of the isotope's magnetic moment. The isotropic part a is the contact term. The axial part b is half of the dipolar principal value of largest size, so an axial tensor has a + 2b along its axis and a − b across it. At g = 2, 28.0 MHz splits a line by 1 mT. Vzz is the electric field gradient's principal value of largest size, and η is |Vxx − Vyy|/|Vzz|. In the methods other than HSE06, b and Vzz are from the principal values whose axes lie nearest to HSE06's. An atom's spin is the net spin, in electrons, of all the space that is nearer to it than to any other atom, so a vacancy's is shared among its neighbours. The parts by angular momentum are those within its PAW sphere, which misses much of a diffuse orbital and can take in some of a neighbour's. Places are in Å from the defect's middle. They and the axes are in the Cartesian frame of the primitive cell below. A small v is a vacancy.", "notes": ["In the search this charge was never the lowest, at any Fermi level in the gap, so it would be seen only out of equilibrium, as after light or irradiation.", "The quadrupole coupling of Al may be somewhat too small, through its PAW file."], "structure_in_HSE06": {"in_words": "One Hf lies on a 6-fold site of Al, with 1 H at 1.92 Å and 6 O at 1.99 to 2.11 Å. One H lies between the sites, with 5 O at 1.78 to 2.12 Å, 1 Hf at 1.92 Å and 1 Al at 1.93 Å. Those two atoms are 1.92 Å apart.", "atoms_as_element_x_y_z_spin": ["Hf 0.04 -0.09 0.96 0.08", "H -0.04 0.09 -0.96 0.58", "O -0.71 1.39 -1.96 0.11", "Al 0.04 -0.11 -2.87 0.00", "O 0.87 -1.73 0.19 0.02", "O -1.81 0.01 0.21 0.04", "O 1.05 1.46 0.20 0.04", "O 1.70 -0.19 -1.96 0.05", "O -0.88 -1.48 -1.96 0.05", "O 1.55 -0.05 2.43 0.00", "O -0.68 -1.42 2.43 0.01", "O -0.75 1.20 2.43 0.00"]}, "spin_on_all_atoms_by_element": {"HSE06": {"Al": 0.01, "H": 0.58, "Hf": 0.08, "O": 0.34}, "DD-PBE0": {"Al": 0.0, "H": 0.59, "Hf": 0.07, "O": 0.33}, "r²SCAN": {"Al": 0.01, "H": 0.56, "Hf": 0.08, "O": 0.35}, "PBEsol": {"Al": 0.02, "H": 0.52, "Hf": 0.09, "O": 0.37}}, "isotopes": {"¹H": {"I": "1/2", "γ/2π_MHz/T": 42.577, "natural_abundance_percent": 99.9885, "tests_on_radicals": {"with s-like spin": {"all_electron_a_in_HSE06_MHz": 1440, "VASP's_error_percent": {"HSE06": 0, "r²SCAN": 1, "PBEsol": 0}}}}, "¹⁷⁷Hf": {"I": "7/2", "γ/2π_MHz/T": 1.728, "Q_barn": 3.37, "natural_abundance_percent": 18.6, "tests_on_radicals": {"with pure d spin": "none", "with s-like spin": {"all_electron_a_in_HSE06_MHz": 511, "VASP's_error_percent": {"HSE06": 10, "r²SCAN": 10, "PBEsol": 12}}, "VASP's_error_in_b_in_HSE06_percent": -7}}, "¹⁷O": {"I": "5/2", "γ/2π_MHz/T": -5.774, "Q_barn": -0.0256, "natural_abundance_percent": 0.038, "tests_on_radicals": {"with s-like spin": {"all_electron_a_in_HSE06_MHz": -275, "VASP's_error_percent": {"HSE06": 3, "r²SCAN": 15, "PBEsol": 6}}, "with pure p spin": {"all_electron_a_in_HSE06_MHz": -58.8, "VASP's_error_percent": {"HSE06": 5, "r²SCAN": 69, "PBEsol": 19}}, "VASP's_error_in_b_in_HSE06_percent": 2}}, "²⁷Al": {"I": "5/2", "γ/2π_MHz/T": 11.103, "Q_barn": 0.1466, "natural_abundance_percent": 100.0, "tests_on_radicals": {"with s-like spin": {"all_electron_a_in_HSE06_MHz": 640, "VASP's_error_percent": {"HSE06": -1, "r²SCAN": -5, "PBEsol": 0}}, "with pure p spin": {"all_electron_a_in_HSE06_MHz": -118, "VASP's_error_percent": {"HSE06": 4, "r²SCAN": 11, "PBEsol": -4}}, "VASP's_error_in_b_in_HSE06_percent": 0}}}, "about_the_shells": "No symmetry was imposed on the runs. The approximate point group has those of the crystal's operations that keep the nearby atoms within 0.07 Å (0.2 Å in a flexible network, if its bonds match), and the main spins and their couplings within 15%, in HSE06 or on a mesh if one was run. Spins and tensors are averaged over it, since the supercell and its k-point often have less symmetry than the defect. Where they split like nuclei by more than that, the group found is too low. A shell is the nuclei of one element that lie about as far from the defect's middle and whose principal values match within about 5% of the largest, by symmetry or by chance. Its values are their mean, and its place, neighbours and axis are those of one of them. Only the defect's own atoms, those with the most spin and the most strongly coupled are given, and none that lies nearly as close to the defect's image in the next cell. The values are for one frozen structure, whose spin can be gathered on fewer atoms than ESR finds. A real centre that hops or tunnels between like distortions shows their average, and one on another of the host's sites may differ.", "shells": [{"nucleus": "¹H", "count": 1, "role": "the defect's own and the one with the most spin in HSE06", "place_Å": "-0.04 0.09 -0.96", "neighbours": "2 O at 1.78 to 2.03 Å, 1 Hf at 1.92 Å and 1 Al at 1.93 Å", "spin_on_each_atom": {"HSE06": 0.581, "DD-PBE0": 0.593, "r²SCAN": 0.565, "PBEsol": 0.523}, "spin_in_its_sphere_in_HSE06": {"s": 0.309, "p": 0.004}, "isotropic_a_MHz": {"HSE06": 1187, "DD-PBE0": 1214, "r²SCAN": 1193, "PBEsol": 1035}, "axial_b_MHz": {"HSE06": 13.0, "DD-PBE0": 13.1, "r²SCAN": 12.9, "PBEsol": 12.5}, "principal_values_in_HSE06_MHz": [1213, 1174, 1173], "axis_of_b_in_HSE06": "0.04 -0.12 0.99"}, {"nucleus": "¹⁷⁷Hf", "count": 1, "role": "the defect's own", "place_Å": "0.04 -0.09 0.96", "from_the_nearest_atom_with_the_most_spin_Å": 1.92, "neighbours": "1 H at 1.92 Å and 6 O at 1.99 to 2.11 Å", "spin_on_each_atom": {"HSE06": 0.076, "DD-PBE0": 0.074, "r²SCAN": 0.076, "PBEsol": 0.086}, "spin_in_its_sphere_in_HSE06": {"s": 0.002, "p": 0.008, "d": 0.098}, "isotropic_a_MHz": {"HSE06": 52.9, "DD-PBE0": 55.6, "r²SCAN": 49.5, "PBEsol": 44.9}, "axial_b_MHz": {"HSE06": 15.6, "DD-PBE0": 15.7, "r²SCAN": 14.9, "PBEsol": 15.6}, "principal_values_in_HSE06_MHz": [84.1, 37.8, 36.8], "axis_of_b_in_HSE06": "0.02 -0.03 1.00"}, {"nucleus": "¹⁷O", "count": 1, "place_Å": "-0.71 1.39 -1.96", "from_the_nearest_atom_with_the_most_spin_Å": 1.78, "neighbours": "1 H at 1.78 Å and 4 Al at 1.89 to 2.01 Å", "spin_on_each_atom": {"HSE06": 0.107, "DD-PBE0": 0.106, "r²SCAN": 0.113, "PBEsol": 0.108}, "spin_in_its_sphere_in_HSE06": {"s": 0.007, "p": 0.09}, "isotropic_a_MHz": {"HSE06": -56.9, "DD-PBE0": -59.9, "r²SCAN": -60.9, "PBEsol": -46.3}, "core's_part_of_a_in_HSE06_MHz": 14.9, "axial_b_MHz": {"HSE06": -18.9, "DD-PBE0": -18.8, "r²SCAN": -19.9, "PBEsol": -18.1}, "principal_values_in_HSE06_MHz": [-94.6, -38.2, -38.0], "axis_of_b_in_HSE06": "-0.44 0.70 -0.56", "quadrupole_coupling_eQVzz/h_MHz": {"HSE06": 1.61, "DD-PBE0": 1.63, "r²SCAN": 1.52, "PBEsol": 1.47}, "η_in_HSE06": 0.36}, {"nucleus": "¹⁷O", "count": 2, "place_Å": "1.70 -0.19 -1.96", "from_the_nearest_atom_with_the_most_spin_Å": 2.03, "neighbours": "4 Al at 1.88 to 2.00 Å and 1 H at 2.03 Å", "spin_on_each_atom": {"HSE06": 0.047, "DD-PBE0": 0.046, "r²SCAN": 0.049, "PBEsol": 0.051}, "spin_in_its_sphere_in_HSE06": {"s": 0.003, "p": 0.041}, "isotropic_a_MHz": {"HSE06": -24.0, "DD-PBE0": -25.2, "r²SCAN": -25.7, "PBEsol": -19.8}, "core's_part_of_a_in_HSE06_MHz": 6.73, "axial_b_MHz": {"HSE06": -8.82, "DD-PBE0": -8.76, "r²SCAN": -9.16, "PBEsol": -8.95}, "principal_values_in_HSE06_MHz": [-41.7, -15.2, -15.2], "axis_of_b_in_HSE06": "0.84 -0.02 -0.54", "quadrupole_coupling_eQVzz/h_MHz": {"HSE06": 2.06, "DD-PBE0": 2.08, "r²SCAN": 1.96, "PBEsol": 1.86}, "η_in_HSE06": 0.49}, {"nucleus": "¹⁷O", "count": 2, "place_Å": "1.05 1.46 0.20", "from_the_nearest_atom_with_the_most_spin_Å": 2.1, "neighbours": "3 Al at 1.86 to 1.99 Å, 1 Hf at 2.00 Å and 1 H at 2.10 Å", "spin_on_each_atom": {"HSE06": 0.04, "DD-PBE0": 0.039, "r²SCAN": 0.041, "PBEsol": 0.044}, "spin_in_its_sphere_in_HSE06": {"s": 0.001, "p": 0.033}, "isotropic_a_MHz": {"HSE06": -9.4, "DD-PBE0": -10.4, "r²SCAN": -11.9, "PBEsol": -5.71}, "core's_part_of_a_in_HSE06_MHz": 5.75, "axial_b_MHz": {"HSE06": -7.74, "DD-PBE0": -7.7, "r²SCAN": -7.85, "PBEsol": -7.87}, "principal_values_in_HSE06_MHz": [-24.9, -1.73, -1.6], "axis_of_b_in_HSE06": "0.38 0.58 0.72", "quadrupole_coupling_eQVzz/h_MHz": {"HSE06": 2.26, "DD-PBE0": 2.27, "r²SCAN": 2.26, "PBEsol": 2.16}, "η_in_HSE06": 0.91}, {"nucleus": "²⁷Al", "count": 1, "place_Å": "0.04 -0.11 -2.87", "from_the_nearest_atom_with_the_most_spin_Å": 1.93, "neighbours": "6 O at 1.89 to 1.93 Å and 1 H at 1.93 Å", "spin_on_each_atom": {"HSE06": -0.004, "DD-PBE0": -0.004, "r²SCAN": -0.004, "PBEsol": -0.001}, "spin_in_its_sphere_in_HSE06": {"s": -0.002, "p": -0.004, "d": 0.001}, "isotropic_a_MHz": {"HSE06": -17.9, "DD-PBE0": -19.2, "r²SCAN": -16.5, "PBEsol": -10.6}, "axial_b_MHz": {"HSE06": 0.78, "DD-PBE0": 0.79, "r²SCAN": 0.65, "PBEsol": 0.92}, "principal_values_in_HSE06_MHz": [-18.7, -18.7, -16.4], "axis_of_b_in_HSE06": "-0.01 0.00 1.00", "quadrupole_coupling_eQVzz/h_MHz": {"HSE06": 0.58, "DD-PBE0": 0.57, "r²SCAN": 0.58, "PBEsol": 0.64}}, {"nucleus": "¹⁷O", "count": 1, "place_Å": "0.87 -1.73 0.19", "from_the_nearest_atom_with_the_most_spin_Å": 2.33, "neighbours": "3 Al at 1.85 to 2.00 Å and 1 Hf at 1.99 Å", "spin_on_each_atom": {"HSE06": 0.022, "DD-PBE0": 0.021, "r²SCAN": 0.022, "PBEsol": 0.024}, "spin_in_its_sphere_in_HSE06": {"s": 0.001, "p": 0.016}, "isotropic_a_MHz": {"HSE06": -3.44, "DD-PBE0": -3.87, "r²SCAN": -5.14, "PBEsol": -1.64}, "core's_part_of_a_in_HSE06_MHz": 2.88, "axial_b_MHz": {"HSE06": -4.13, "DD-PBE0": -4.13, "r²SCAN": -4.24, "PBEsol": -4.2}, "principal_values_in_HSE06_MHz": [-11.7, 0.81, 0.58], "axis_of_b_in_HSE06": "0.35 -0.57 0.74", "quadrupole_coupling_eQVzz/h_MHz": {"HSE06": 2.4, "DD-PBE0": 2.4, "r²SCAN": 2.4, "PBEsol": 2.34}, "η_in_HSE06": 0.84}, {"nucleus": "²⁷Al", "count": 1, "place_Å": "0.05 2.67 -3.31", "from_the_nearest_atom_with_the_most_spin_Å": 3.49, "neighbours": "6 O at 1.84 to 2.01 Å", "spin_on_each_atom": {"HSE06": 0.003, "DD-PBE0": 0.003, "r²SCAN": 0.004, "PBEsol": 0.004}, "spin_in_its_sphere_in_HSE06": {"s": 0.001, "p": 0.001, "d": 0.001}, "isotropic_a_MHz": {"HSE06": 5.35, "DD-PBE0": 4.89, "r²SCAN": 6.05, "PBEsol": 7.76}, "axial_b_MHz": {"HSE06": 1.02, "DD-PBE0": 0.99, "r²SCAN": 1.06, "PBEsol": 1.09}, "principal_values_in_HSE06_MHz": [7.39, 4.42, 4.24], "axis_of_b_in_HSE06": "-0.40 -0.64 0.66", "quadrupole_coupling_eQVzz/h_MHz": {"HSE06": 2.94, "DD-PBE0": 2.98, "r²SCAN": 2.8, "PBEsol": 2.8}, "η_in_HSE06": 0.37}], "agreement_between_methods": {"about": "Each is against HSE06. The overlap is 1 − Σ|s − s′|/Σ(|s| + |s′|) over all atoms, and is 1 where their spins are the same. The counts and the mean are over the shells above that have a principal value of 5 MHz or more in HSE06, and the mean is of the changes' sizes, in the principal value whose axis lies nearest to that of HSE06's largest.", "DD-PBE0": {"overlap_of_the_atoms'_spins": 0.99, "shells_with_the_same_sign_of_a": "8 of 8", "same_strongest_shell": true, "mean_change_in_the_largest_principal_value_percent": 4}, "r²SCAN": {"overlap_of_the_atoms'_spins": 0.98, "shells_with_the_same_sign_of_a": "8 of 8", "same_strongest_shell": true, "mean_change_in_the_largest_principal_value_percent": 8}, "PBEsol": {"overlap_of_the_atoms'_spins": 0.94, "shells_with_the_same_sign_of_a": "8 of 8", "same_strongest_shell": true, "mean_change_in_the_largest_principal_value_percent": 18}}, "host_crystal": {"space_group": "R-3c", "primitive_cell_Å": ["-4.7596 0.0000 0.0000", "2.3798 -4.1219 0.0000", "-2.3798 1.3740 4.3321"], "supercell_matrix": [[-2, -3, -1], [0, 2, -1], [3, 0, -1]], "nearest_image_Å": 12.7}, "run_times": ["a rough start in PBEsol or PBEsol+U, an HSE06 relaxation, and the couplings in HSE06 and then in the three other methods, in VASP (191 atoms): 2,850 s on 16 vCPUs (Intel Xeon)."]}